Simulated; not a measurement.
{"formula": "NbNi4Al", "space_group": "C2/m", "property": "orbital make-up of the electronic states", "method": {"name": "r²SCAN, with Löwdin's projections of the states", "program": "our DFT code", "known_error": "In our tests on 61 crystals, our DFT code and VASP agreed within 0.05 eV on a centre and 1 point on a share nine times in ten, but another choice of orbitals often changes a share by 10 to 60% of itself, and typically moves a centre by 0.1 eV, or by 0.3 for an early metal's d and 0.7 for a metal's p."}, "notes": ["Our DFT code projects the states on free atoms' orbitals, made orthogonal by Löwdin's method, and our own script averages over energy, so counts and shares are approximate.", "A shell's centre is the mean energy of the middle 80% of its filled states, over all its element's atoms, and its marks are the means around their 10% and 90% points. Its count includes its share of the bonds, so a formally empty shell has one too.", "Energies are from the Fermi level, and states are counted down to −12 eV, or −17 for Nb 4d and Al 3p. A shell may have gaps between its marks, so its centre is a mean and needn't be a level. Weight in a distant band can pull a mark far out, and the centre too.", "Densities of states are of both spins, and are converged to about 5%, except beside narrow peaks and in dips. Those at the Fermi level are averaged over about 0.1 eV, so beside a steep edge they take in its tail.", "The rest of the states lies in shells that aren't named, such as most elements' outer s, or in no orbital, as between the atoms. Most metals' empty p shells aren't projected on, so their neighbours' counts and shares take in part of that weight."], "structure": {"cell": {"a": 4.292, "b": 7.941, "c": 4.3, "beta": 96.35}, "sites": [["Nb", "2a", 0, 0, 0], ["Ni", "4g", 0, 0.3351, 0], ["Ni", "4h", 0, 0.1682, 0.5], ["Al", "2d", 0, 0.5, 0.5]], "relaxed_in": "r²SCAN", "starting_structure": "a calculated one from the Alexandria database"}, "values": {"filled_shells": {"Nb 4d": {"electrons_per_atom": 4.4, "centre_eV": -3.08, "lower_mark_eV": -5.2, "upper_mark_eV": -0.6}, "Ni 3d": {"electrons_per_atom": 8.9, "centre_eV": -1.93, "lower_mark_eV": -3.6, "upper_mark_eV": -0.6}, "Al 3p": {"electrons_per_atom": 2.6, "centre_eV": -3.76, "lower_mark_eV": -6.1, "upper_mark_eV": -1.1}}, "states_at_the_fermi_level_per_eV_per_atom": 0.77, "mean_states_per_eV_per_atom_in_ranges_from_the_fermi_level": {"−1.5 to 0 eV": 1.68, "−0.3 to 0 eV": 0.71, "0 to 0.3 eV": 0.7, "0 to 1.5 eV": 0.42}, "shares_at_the_fermi_level_percent": {"Ni 3d": 59, "Nb 4d": 21, "Al 3p": 8, "the rest": 12}, "states_at_the_fermi_level_per_eV_per_atom_of_its_element": {"Nb 4d": 1.0, "Ni 3d": 0.68, "Al 3p": 0.35}}, "ground_state": {"method": "r²SCAN", "program": "our DFT code", "energy_above_hull_meV_per_atom": 84, "magnetic_order": "none"}, "notes_on_the_results": {"notes": ["Within 1.5 eV of the Fermi level the density of states, per eV and atom and averaged over about 0.1 eV, is highest (2.83) at −0.80 eV. It stays above half of that from −1.28 to −0.48 eV. Within 1.5 eV of the Fermi level it is lowest (0.24) at +0.80 eV."]}, "run_times": {"this_property": ["Our DFT code, r²SCAN single point with density of states (6 atoms, 800 k-points, 4,860-point k-mesh for the density of states): 22 s on 16 vCPUs (AMD EPYC)."]}}